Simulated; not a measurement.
{"formula": "Sr2Ca3Pt4", "space_group": "P2_1/c", "property": "Bader charges", "method": {"name": "r²SCAN, with Bader's analysis of the density", "program": "our DFT code", "known_error": "In our tests on over 100 crystals, our DFT code's and VASP's mean charges of an element differed by 0.01 e in the median, and by about 0.3 e at most, in perchlorates, where our DFT code's match a calculation with all the electrons."}, "notes": ["Sites are numbered by element in the order of the structure's list, and are given only where an element's atoms differ by 0.05 e or more.", "A Bader charge is not an oxidation state: in a salt it's usually smaller, and in an alloy it also counts how the atoms share the space.", "Our own script averages the atoms' charges, and gives any maximum of the density on a bond between two like atoms of a non-metal or metalloid to those atoms.", "Electrons between the atoms, as in an electride, count as an atom's unless the density has a maximum there.", "The values leave out spin–orbit coupling."], "values": {"mean_charges_e": {"Sr": 1.35, "Ca": 1.35, "Pt": -1.68}, "charges_of_unlike_sites_e": {"Pt1": -1.66, "Pt2": -1.71}, "mean_basin_volumes_Å3": {"Sr": 19.8, "Ca": 13.9, "Pt": 35.9}}, "structure": {"cell": {"a": 7.897, "b": 7.889, "c": 7.628, "beta": 108.8}, "sites": [["Sr", "4e", 0.307, 0.1755, 0.4307], ["Ca", "2a", 0, 0, 0], ["Ca", "4e", 0.2543, 0.6747, 0.2515], ["Pt", "4e", 0.004, 0.1243, 0.624], ["Pt", "4e", 0.4181, 0.5352, 0.6314]], "relaxed_in": "r²SCAN", "starting_structure": "a calculated one from the Alexandria database"}, "ground_state": {"method": "r²SCAN", "program": "our DFT code", "energy_above_hull_meV_per_atom": 0, "magnetic_order": "none"}, "run_times": {"this_property": ["Our DFT code, r²SCAN single point with Bader charges (18 atoms, 192 k-points): 31 s on 16 vCPUs (AMD EPYC)."]}}